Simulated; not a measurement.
{"formula": "GaF3", "space_group": "Cmcm", "property": "Seebeck coefficient against doping and temperature", "of": {"carriers": "electrons"}, "method": {"name": "Boltzmann equation at a constant relaxation time, on HSE06's bands with spin–orbit coupling, as our own script fitted them to its levels and r²SCAN's", "program": "The DFT code and BoltzTraP2 26.3.1", "known_error": "In our only tests with gaps over 1 eV in r²SCAN, on three oxides and TiCoSb, whose gaps reach 2.2 eV, it fell short of all 14 measured coefficients, typically by a third."}, "notes": ["BoltzTraP2 interpolated the bands from 61 k-points that symmetry leaves distinct, and misses further points near the edges by about 1 meV.", "Each mass is that of one parabolic band with as many electrons and the same conductivity or Seebeck coefficient.", "The values without an axis are for grains of all orientations side by side.", "While one sign of carrier conducts, the coefficient depends on how the relaxation time changes with energy, and not on its length. The second set of values has scattering in proportion to the density of states, which in doped crystals missed measurements by more, nearly always falling short, and sometimes had the wrong sign.", "The highest power factor is sought among the dopings of 10¹⁷ to 10²¹ per cm³ that give the coefficient the carriers' own sign, and leave the Fermi level within 0.5 eV of the gap.", "Doping only moves the Fermi level in the static crystal's bands, which is crude at 10²¹ per cm³. Phonon drag and polarons are left out, and whether the crystal can be so doped or so heated isn't calculated.", "The remaining notes are on the crystal's structure and ground state.", "The gap of a halide in r²SCAN is typically 25 to 35% too narrow, by our tests."], "caution": "Some of these results are doubtful; see the notes after them.", "structure": {"cell": {"a": 7.204, "b": 12.325, "c": 7.284}, "sites": [["Ga", "4a", 0, 0, 0], ["Ga", "8d", 0.25, 0.25, 0], ["F", "4c", 0, 0.0413, 0.25], ["F", "8f", 0, 0.2841, 0.0512], ["F", "8g", 0.2098, 0.7163, 0.25], ["F", "16h", 0.1862, 0.104, 0.5468]], "relaxed_in": "r²SCAN", "starting_structure": "a calculated one from the Materials Cloud three-dimensional crystals database, as copied in the data set Massive Atomic Diversity"}, "values": {"net_doping_per_cm3": [1e+18, 1e+19, 1e+20, 1e+21], "seebeck_coefficient_microvolt_per_K": {"300 K": [-405, -214, -69, null], "600 K": [-495, -299, -125, null], "900 K": [-548, -351, -167, null]}, "seebeck_coefficient_with_scattering_by_density_of_states_microvolt_per_K": {"300 K": [-357, -172, -46, null], "600 K": [-448, -254, -90, null], "900 K": [-500, -304, -126, null]}, "seebeck_coefficient_by_axis_microvolt_per_K": {"a": {"300 K": [-405, -214, -69, null], "600 K": [-495, -299, -125, null], "900 K": [-548, -351, -166, null]}, "b": {"300 K": [-405, -214, -69, null], "600 K": [-495, -300, -125, null], "900 K": [-548, -351, -167, null]}, "c": {"300 K": [-406, -215, -68, null], "600 K": [-494, -299, -124, null], "900 K": [-548, -351, -167, null]}}, "conductivity_over_relaxation_time_1e18_per_ohm_m_s": {"300 K": [0.055, 0.55, 5.4, null], "600 K": [0.055, 0.54, 5.3, null], "900 K": [0.054, 0.54, 5.3, null]}, "conductivity_over_relaxation_time_by_axis_1e18_per_ohm_m_s": {"a": {"300 K": [0.057, 0.57, 5.5, null], "600 K": [0.056, 0.56, 5.5, null], "900 K": [0.055, 0.55, 5.4, null]}, "b": {"300 K": [0.054, 0.54, 5.3, null], "600 K": [0.053, 0.53, 5.2, null], "900 K": [0.052, 0.52, 5.2, null]}, "c": {"300 K": [0.055, 0.55, 5.4, null], "600 K": [0.055, 0.55, 5.3, null], "900 K": [0.054, 0.54, 5.3, null]}}, "fermi_level_above_the_conduction_band_bottom_eV": {"300 K": [-0.06, 0.01, 0.15, null], "600 K": [-0.17, -0.04, 0.14, null], "900 K": [-0.3, -0.12, 0.11, null]}, "conductivity_mass_in_electron_masses": {"300 K": [0.51, 0.51, 0.52, null], "600 K": [0.52, 0.52, 0.53, null], "900 K": [0.52, 0.53, 0.53, null]}, "seebeck_mass_in_electron_masses": {"300 K": [0.5, 0.5, 0.51, null], "600 K": [0.51, 0.51, 0.51, null], "900 K": [0.51, 0.51, 0.51, null]}, "highest_power_factor_over_relaxation_time_1e10_W_per_m_K2_s": {"300 K": 3.0, "600 K": 8.3, "900 K": 15}, "doping_at_that_power_factor_per_cm3": {"300 K": 3e+19, "600 K": 9e+19, "900 K": 2e+20}, "seebeck_coefficient_at_that_power_factor_microvolt_per_K": {"300 K": -131, "600 K": -132, "900 K": -133}, "gap_of_these_bands_eV": 7.72}, "ground_state": {"method": "r²SCAN", "program": "dft", "energy_above_hull_meV_per_atom": 10, "magnetic_order": "none"}, "notes_on_the_results": {"notes": ["The bands are r²SCAN's, corrected by a fit to HSE06's own levels at 38 k-points. Near the edges the fit misses a point that is left out of it by about 4 meV, on average.", "The bands have a gap of 7.72 eV, against a gap of 6.21 eV in r²SCAN with spin–orbit coupling.", "Within 0.3 eV of their bottom, the conduction bands have minima at Γ (one valley).", "A null Seebeck coefficient at one doping is where the Fermi level would lie over 0.5 eV beyond the gap, which wasn't calculated.", "The remaining notes are on the crystal's structure and ground state.", "The crystal lies 10 meV per atom above another structure of this formula, a measured one (COD 8100893) in space group R-3c."]}, "run_times": {"this_property": ["r²SCAN+SOC single point with band energies, 4 runs (24 atoms, 36 k-points): from 15 s (bands at 5 k-points) to 33 s (bands at 50 k-points) on 16 vCPUs (AMD EPYC), summing to 87 s.", "Gaussian-process model of a hybrid's correction to the bands, 3 runs: 1 s each on 4 vCPUs (AMD EPYC), summing to 3 s.", "HSE06+SOC single point with band energies, 5 runs (24 atoms, 3×3×3 k-mesh, bands at 6 k-points, light settings): 94 s to 2.0 min each on 32 vCPUs (AMD EPYC), summing to 8.7 min.", "BoltzTraP2, band interpolation and Boltzmann transport (24 atoms, 30 bands, 61 irreducible k-points): 8 s on 4 vCPUs (AMD EPYC).", "BoltzTraP2, band interpolation and search for valleys (24 atoms, 30 bands, 61 irreducible k-points): 3 s on 4 vCPUs (AMD EPYC).", "Together these used 5.1 vCPU-hours."]}}